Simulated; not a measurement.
{"formula": "Zr2Cr4Co3C3", "space_group": "C2/c", "property": "relaxed structure and formation energy", "method": {"name": "r²SCAN", "program": "dft", "known_error": "On magnetic metals in our tests, it missed measured formation enthalpies by 0.08 eV per atom and volumes by 2% on average. Its competing phases and elements may have used any of our builds. Put on one zero, their energies agreed within 0.13 meV per atom in nine of ten, but about one magnetic run in fifty ended in another state."}, "notes": ["A learned potential took the relaxation's first steps, and DFT finished it. No distortion of lower symmetry was looked for, except any that an order of spins or orbitals brings, so the crystal may be unstable against one.", "The hull is built from a list of measured and predicted phases of these elements, in the same method. Most of those were relaxed by a learned potential and then loosely by DFT, which in a few left the potential's cell as it was.", "In our tests the cohesive energies of 22 transition metals missed by 0.4 eV per atom on average, and a compound carries its elements' errors in proportion.", "The states at the Fermi level are averaged over about 0.1 eV.", "A label such as Cr1 counts that element's sites, in the structure's order.", "Our list of phases has no other structure of this formula, so none was compared.", "r²SCAN puts the magnetic metals Cr, Fe and Co too low in energy beside many of their compounds, so one that has been made can seem unstable, most of all where that element is among its competing phases. In our tests, the formation energies of CoSb, Co₂P, Zr₂Co, HfCo₂, FeGe, FeSi and Cr₃Si lay about 0.1 to 0.2 eV per atom above measured ones, but those of Pt's alloys with Cr or Fe (CrPt₃, FePt, FePt₃ and Fe₃Pt) lay about as far below.", "r²SCAN can give a metal moments that are too large, or that the real one lacks, and can choose the wrong order."], "caution": "Some of these results are doubtful; see the notes after them.", "values": {"formation_energy_eV_per_atom": -0.209, "energy_above_hull_meV_per_atom": 127, "cohesive_energy_eV_per_atom": 5.4, "band_gap_eV": 0.0, "states_at_fermi_level_per_eV_per_atom": 0.6, "unenhanced_sommerfeld_coefficient_mJ_per_K2_per_mol_of_atoms": 1.41, "density_g_per_cm3": 7.15, "volume_Å3_per_atom": 11.67, "magnetic_order": "ferromagnetic", "kind_of_order_is_decided_in_this_method": false, "net_moment_μB_per_formula_unit": 9.19, "dimensions_of_bonding": 3, "is_polar": false, "nearest_neighbours_Å": {"Cr–C": 1.96, "Zr–C": 2.27, "Co–Co": 2.54}, "neighbours": {"Zr": "3 C (1 at 2.27 and 2 at 2.29 Å), 8 Cr at 2.92 to 3.02 Å, 6 Co at 2.98 to 3.08 Å and 2 Zr at 3.26 and 3.40 Å", "Cr1 and Cr2": "3 C at 1.96 to 1.97 Å, 3 Co at 2.54 to 2.58 Å, 5 Cr at 2.67 to 2.98 Å and 4 Zr at 2.92 to 3.02 Å", "Co1 and Co2": "4 Co at 2.54 to 2.55 Å, 4 Cr at 2.54 to 2.58 Å and 4 Zr at 2.98 to 3.08 Å", "C1 and C2": "4 Cr at 1.96 to 1.97 Å and 2 Zr at 2.27 to 2.29 Å [CCr₄Zr₂ octahedron, angles 86 to 99°]"}, "lowest_mixture_of_other_formulas": [{"formula": "ZrC", "space_group": "Fm-3m", "share_of_atoms": 0.333, "formation_energy_eV_per_atom": -1.003, "structure_is_from": "the Materials Project"}, {"formula": "Co", "share_of_atoms": 0.25}, {"formula": "Cr3C2", "space_group": "Pnma", "share_of_atoms": 0.208, "formation_energy_eV_per_atom": -0.004, "structure_is_from": "the Materials Project"}, {"formula": "Cr", "share_of_atoms": 0.208}], "energy_above_that_mixture_meV_per_atom": 127}, "structure": {"cell": {"a": 8.814, "b": 5.101, "c": 12.84, "beta": 104}, "sites": [["Zr", "8f", 0.0389, 0.0819, 0.8809], ["Cr", "8f", 0.1114, 0.4089, 0.0816], ["Cr", "8f", 0.2254, 0.4202, 0.4184], ["Co", "4e", 0, 0.4182, 0.25], ["Co", "8f", 0.2501, 0.1665, 0.2503], ["C", "4c", 0.25, 0.25, 0], ["C", "8f", 0.0871, 0.2614, 0.4999]], "relaxed_in": "r²SCAN", "before_relaxation": {"source": "a calculated one from the Open Quantum Materials Database", "space_group": "C2/c", "cell": {"a": 8.75, "b": 5.046, "c": 12.795, "beta": 103.58}, "sites": [["Zr", "8f", 0.039, 0.0818, 0.8761], ["Cr", "8f", 0.1113, 0.4053, 0.0811], ["Cr", "8f", 0.2278, 0.4218, 0.4187], ["Co", "4e", 0, 0.4141, 0.25], ["Co", "8f", 0.2498, 0.1623, 0.2506], ["C", "4c", 0.25, 0.25, 0], ["C", "8f", 0.0865, 0.26, 0.4998]]}}, "notes_on_the_results": {"notes": ["Through its 3 C, Zr shares edges with 1 Zr and 2 Cr, and corners with 1 Zr (Zr–C–Zr 180°) and 8 Cr. Through its 3 C, each Cr shares edges with 1 Zr and 2 Cr, and corners with 4 Zr and 5 Cr (Cr–C–Cr 94 to 180°). That count leaves out Co.", "The formation energy is relative to ω-Zr (lower in r²SCAN than its usual form), antiferromagnetic bcc Cr, ferromagnetic fcc Co (lower in r²SCAN than its usual form) and graphite.", "The magnetic order is undecided, since the lowest states are too close to rank with confidence."]}, "run_times": {"relaxation_and_ground_state": ["The learned potential PET-OMat, first guess at the structure, which DFT may not use (24 atoms): 9 s on 4 vCPUs (Intel Xeon).", "r²SCAN single point (24 atoms, 36 k-points, spin-polarised): 45 s on 4 vCPUs (Intel Xeon).", "r²SCAN single point, 43 runs: from 12 s (24 atoms, 120 k-points, spin-polarised, light settings) to 3.6 min (48 atoms, 60 k-points, spin-polarised, light settings) on 16 vCPUs, summing to 46 min.", "r²SCAN relaxation, 4 runs (24 atoms, spin-polarised): from 44 s to 95 s (both of those: 144 k-points, 6 steps) on 16 vCPUs, summing to 4.8 min.", "r²SCAN single point with band energies (24 atoms, 300 k-points, bands at 233 k-points, spin-polarised): 2.8 min on 16 vCPUs (Intel Xeon).", "Together these used 14 vCPU-hours."]}}